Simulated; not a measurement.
{"formula": "Ni3VSe2S2", "space_group": "Cmm2", "property": "magnetic moments under pressure", "method": {"name": "r²SCAN, from cells of slightly less and more volume with the shape and atoms relaxed, at 0 K", "program": "dft", "known_error": "In our tests of r²SCAN on three strongly magnetic metals, the net moment's fall with pressure was within 12% of the measured one in two of them, but three times too small in YFe₂, and in 29 crystals whose d ln m/d ln V was 1 or more, another meta-GGA found no magnetic order in half, and typically differed by a factor of two in the rest."}, "notes": ["The remaining notes are on the crystal's structure and ground state.", "Without a U, r²SCAN can turn an insulating sulfide or selenide with moments into a metal, as r²SCAN did GaV₄S₈ in our tests, though most such metals had no gap in HSE06 either.", "r²SCAN can give a metal moments that are too large, or that the real one lacks, and can choose the wrong order."], "values": {"log_moment_slope_with_log_volume": 0.94, "hydrostatic_bulk_modulus_GPa": 47.4}, "structure": {"cell": {"a": 7.618, "b": 7.479, "c": 5.331}, "sites": [["Ni", "2a", 0, 0, 0], ["Ni", "4c", 0.25, 0.25, 0.4758], ["V", "2a", 0, 0, 0.4919], ["Se", "4e", 0, 0.2566, 0.741], ["S", "4d", 0.2342, 0, 0.2506]], "relaxed_in": "r²SCAN", "starting_structure": "a calculated one from the Open Quantum Materials Database"}, "ground_state": {"method": "r²SCAN", "program": "dft", "energy_above_hull_meV_per_atom": 21, "magnetic_order": "ferromagnetic"}, "notes_on_the_results": {"notes": ["With 2% less and more volume (steps of 0.02 in ln V), and the shape and atoms relaxed, in the same magnetic order, the pressure changes by +0.99 and −0.90 GPa, which is a bulk modulus of 47.4 GPa. Each 1% of volume changes a by 0.40%, b by 0.26% and c by 0.34%.", "The integral of the spin density's size, which is 0.39 μB per atom, changes by −1.62% when squeezed and by +2.13% when stretched, so d ln m/d ln V is 0.94. The net moment changes by −0.019 and +0.021 μB per formula unit."]}, "run_times": {"this_property": ["r²SCAN relaxation in a fixed cell, 6 runs (8 atoms, 600 k-points, spin-polarised): from 20 s (3 steps) to 56 s (4 steps) on 16 vCPUs (AMD EPYC), summing to 4.1 min."]}}